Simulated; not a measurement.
{"formula": "KCaNiCl6", "space_group": "C2", "property": "orbital make-up of the electronic states", "method": {"name": "r²SCAN+U+rVV10 (U = 2.4 eV on Ni), with Löwdin's projections of the states", "program": "our DFT code", "known_error": "In our tests on eleven compounds of Cr to Ni, VASP's U, which acts on other orbitals than our DFT code's, gave the d states 1 to 9 points more of the valence edge, in one made the lowest empty state another band's, and moved the d states' centre up by up to 0.4 eV and the anion's p down by up to 0.6 in the five where those were compared, while another choice of orbitals often changes a share by 10 to 60% of itself."}, "notes": ["Our DFT code projects the states on free atoms' orbitals, made orthogonal by Löwdin's method, and our own script averages over energy, so counts and shares are approximate.", "A shell's centre is the mean energy of the middle 80% of its filled states, over all its element's atoms, and its marks are the means around their 10% and 90% points. Its count includes its share of the bonds, so a formally empty shell has one too.", "Energies are from the valence-band top, and states are counted down to −12 eV, or −17 for K 3p and Cl 3p. A shell may have gaps between its marks, so its centre is a mean and needn't be a level. Weight in a distant band can pull a mark far out, and the centre too.", "The U lowers the filled states of the shell that it acts on and raises the empty ones, so these figures depend on its size.", "The shares of the highest filled and the lowest empty state are means over any states that are degenerate with them. Those within 0.3 eV can differ, since a flatter band nearby can outweigh that state.", "The rest of the states lies in shells that aren't named, such as most elements' outer s, or in no orbital, as between the atoms. Most metals' empty p shells aren't projected on, so their neighbours' counts and shares take in part of that weight.", "The empty d shell of Ca is projected on for the shares, and not for the counts.", "The d shell of Ca is wide enough to take in part of the neighbours' states, so its weight in the filled states can be too high.", "The remaining notes are on the crystal's structure and ground state.", "In our tests on five chlorides and bromides, the gap in r²SCAN with a U was up to 1.5 eV too narrow.", "r²SCAN+U+rVV10 can choose the wrong magnetic order, or give one to a crystal that really has none."], "caution": "The crystal's structure or ground state is in some doubt; see the notes after the results.", "values": {"filled_shells": {"K 3p": {"electrons_per_atom": 6.0, "centre_eV": -11.26, "lower_mark_eV": -11.3, "upper_mark_eV": -11.2}, "Ni 3d": {"electrons_per_atom": 8.2, "centre_eV": -3.24, "lower_mark_eV": -4.5, "upper_mark_eV": -1.2}, "Cl 3p": {"electrons_per_atom": 5.6, "centre_eV": -1.37, "lower_mark_eV": -3.3, "upper_mark_eV": -0.3}}, "shares_within_0.3_eV_of_the_valence_band_top_percent": {"Cl 3p": 95, "Ni 3d": 4, "Ca 3d": 1, "the rest": 1}, "shares_within_0.3_eV_of_the_conduction_band_bottom_percent": {"Cl 3p": 72, "Ni 3d": 26, "Ca 3d": 1, "the rest": 2}, "shares_of_the_highest_filled_state_percent": {"Cl 3p": 87, "Ni 3d": 11, "Ca 3d": 1, "the rest": 1}, "shares_of_the_lowest_empty_state_percent": {"Cl 3p": 70, "Ni 3d": 26, "Ca 3d": 1, "the rest": 3}}, "structure": {"cell": {"a": 6.862, "b": 10.889, "c": 6.626, "beta": 92.76}, "sites": [["K", "2a", 0, 0, 0], ["Ca", "2b", 0, 0.6807, 0.5], ["Ni", "2b", 0, 0.3298, 0.5], ["Cl", "4c", 0.1407, 0.4761, 0.6983], ["Cl", "4c", 0.1558, 0.1865, 0.6937], ["Cl", "4c", 0.225, 0.8234, 0.7359]], "relaxed_in": "r²SCAN+U+rVV10 (U = 2.4 eV on Ni)", "starting_structure": "a calculated one from the Alexandria database"}, "ground_state": {"method": "r²SCAN+U+rVV10", "program": "our DFT code", "energy_above_hull_meV_per_atom": 136, "magnetic_order": "antiferromagnetic"}, "notes_on_the_results": {"notes": ["The highest energy at which K 3p holds most of the states is −11.20 eV, and the next band begins 6.35 eV above that.", "The remaining notes are on the crystal's structure and ground state.", "The electrons with a U may settle in several states, and this is the lowest that a search found in this cell."]}, "run_times": {"this_property": ["Our DFT code, r²SCAN+U+rVV10 single point with density of states, 2 runs (18 atoms, 80 k-points, 441-point k-mesh for the density of states, spin-polarised): 5.3 min each on 16 vCPUs (Intel Xeon).", "Of these, the runs added for the analysis of the shells (methods run: r²SCAN+U+rVV10) used 85 vCPU-minutes.", "Of these, the runs added for the analysis of the band edges (methods run: r²SCAN+U+rVV10) used 85 vCPU-minutes.", "A calculation may also rest on runs that weren't added for it."]}}